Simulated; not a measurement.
{"formula": "Cs2RbPa3S8", "space_group": "P1", "property": "band gap", "method": {"name": "HSE06, without phonons or spin–orbit coupling", "program": "dft", "known_error": "We have no test on such magnets, and in our tests on four magnetic dioxides of actinides HSE06 missed the measured gap by 0.3 eV on average."}, "notes": ["HSE06 with spin–orbit coupling isn't set up here for magnets.", "Spin–orbit coupling, which is left out, splits a partly filled f shell, and may change this gap markedly.", "Coordinates of k are in the reciprocal axes of the conventional cell.", "The remaining notes are on the crystal's structure and ground state.", "Few compounds of Pa have been made, so a missing competing phase is likelier than usual.", "A partly filled 5f shell has several states in r²SCAN, and a calculation can end in one that is up to 0.1 eV per atom above the lowest, with another gap and another ranking of the magnetic orders. An order of the 5f electrons can distort a crystal far more here than it really does: in our tests it strained a cubic one by 3.5%.", "r²SCAN+rVV10 can give a metal moments that are too large, or that the real one lacks, and can choose the wrong order."], "caution": "The crystal's structure or ground state is in some doubt; see the notes after the results.", "values": {"band_gap_eV": 0.79, "gap_type": "direct", "valence_top_at": "zone-boundary point k = (0.5, −0.5, 0)", "conduction_bottom_at": "zone-boundary point k = (0.5, −0.5, 0)", "least_direct_gap_eV": 0.79, "band_gap_with_spin_orbit_eV": null, "sizes_of_the_largest_moments_within_atomic_spheres_μB": {"Pa": 0.91}}, "structure": {"cell": {"a": 8.11, "b": 8.305, "c": 9.312, "alpha": 114.57, "beta": 90.12, "gamma": 119.2}, "sites": [["Cs", "1a", 0, 0, 0], ["Cs", "1a", 0.3672, 0.7361, 0.0853], ["Rb", "1a", 0.7377, 0.4782, 0.1872], ["Pa", "1a", 0.3675, 0.7364, 0.5858], ["Pa", "1a", 0.3676, 0.2358, 0.5861], ["Pa", "1a", 0.8667, 0.2358, 0.586], ["S", "1a", 0.0917, 0.6513, 0.7512], ["S", "1a", 0.1118, 0.2243, 0.7662], ["S", "1a", 0.1486, 0.2996, 0.4115], ["S", "1a", 0.1738, 0.8184, 0.4172], ["S", "1a", 0.5584, 0.6514, 0.7519], ["S", "1a", 0.5879, 0.1764, 0.7671], ["S", "1a", 0.6227, 0.2478, 0.4036], ["S", "1a", 0.6428, 0.8184, 0.4177]], "relaxed_in": "r²SCAN+rVV10", "starting_structure": "a calculated one from the Alexandria database"}, "ground_state": {"method": "r²SCAN+rVV10", "program": "dft", "energy_above_hull_meV_per_atom": 107, "band_gap_eV": 0.0, "band_gap_with_spin_orbit_eV": 0.0, "magnetic_order": "ferromagnetic", "kind_of_order_is_decided_in_this_method": false}, "notes_on_the_results": {"notes": ["Both edges belong to the majority spin.", "The structure was relaxed as a metal's, since r²SCAN+rVV10 leaves it no gap.", "The remaining notes are on the crystal's structure and ground state.", "The crystal's structure is within 0.1 Å of space group Cm.", "The crystal's relaxation began in space group R3m with 14 atoms in the primitive cell, and didn't keep that symmetry.", "The ground state's moments on protactinium are the spins alone, without the orbital moments that spin–orbit coupling brings. The real moments on protactinium, and their order, may be quite different, or they may vanish.", "The magnetic order is undecided, since an order that lay near or below parallel spins in rougher runs has no final run on this structure.", "The ground state's Fermi level lies about 0.3 eV above a gap of about 1.5 eV, with 2 electrons between them for every 14 atoms. r²SCAN puts the filled 5f levels of protactinium too high and the empty ones too low, which can close a gap, and then makes its magnetic order unreliable."]}, "run_times": {"this_property": ["HSE06 single point with band energies, 3 runs (14 atoms, 3×3×3 k-mesh, spin-polarised): from 21 min (bands at 10 k-points) to 38 min (bands at 7 k-points) on 32 vCPUs (Intel Xeon), summing to 84 min.", "PBEsol+U single point, 2 runs (14 atoms, 8 k-points, spin-polarised): 48 s to 3.4 min each on 4 vCPUs (Intel Xeon).", "PBEsol+U search for the lowest filling of the orbitals (14 atoms, 8 k-points, spin-polarised, light settings): 6.7 min on 4 vCPUs (Intel Xeon).", "Together these used 46 vCPU-hours."]}}